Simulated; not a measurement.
{"formula": "GeSiSe3", "space_group": "C2/m", "property": "Raman spectrum", "method": {"name": "harmonic modes at Γ, from force constants by displacements in r²SCAN+rVV10, and Born charges and Raman tensors by perturbation theory in r²SCAN, with Placzek's formula for a powder's areas at 532 nm and 300 K, off resonance", "program": "The DFT code, with our own scripts for the modes, their symmetries and their areas", "known_error": "In our tests on 40 insulators, half of 110 measured Raman lines were met within 1.4%, and nine in ten within 7%; the line of largest area was the one that is measured strongest in 8 of 10 crystals (whose spectra we took from memory), and no efficiency was set against a measured one."}, "notes": ["Strongest means of largest area. Widths aren't calculated, and a narrow line may stand taller.", "Only a few kinds of bond are examined in naming a mode's motion, so it may also stretch others."], "caution": "Some of these results are doubtful; see the notes after them.", "values": {"lines_allowed_by_symmetry": 15, "strongest_line_cm-1": 185, "strongest_line_percent_of_area": 36, "strongest_line_efficiency_1e-9_per_cm_per_sr": 3400, "total_efficiency_1e-9_per_cm_per_sr": 9400, "lines": [{"frequency_cm-1": 34, "symmetry": "Bg", "area_percent_of_strongest": null, "kinetic_energy_and_motion": "Se 65%, Ge 27%"}, {"frequency_cm-1": 38, "symmetry": "Ag", "area_percent_of_strongest": null, "kinetic_energy_and_motion": "Se 69%, Ge 22%"}, {"frequency_cm-1": 44, "symmetry": "Ag", "area_percent_of_strongest": null, "kinetic_energy_and_motion": "Se 61%, Ge 34%"}, {"frequency_cm-1": 61, "symmetry": "Bg", "area_percent_of_strongest": 2, "kinetic_energy_and_motion": "Se 83%, Ge 16%"}, {"frequency_cm-1": 73, "symmetry": "Ag", "area_percent_of_strongest": 15, "kinetic_energy_and_motion": "Se 83%"}, {"frequency_cm-1": 95, "symmetry": "Bg", "area_percent_of_strongest": 28, "kinetic_energy_and_motion": "Se 73%"}, {"frequency_cm-1": 111, "symmetry": "Ag", "area_percent_of_strongest": 26, "kinetic_energy_and_motion": "Se 73%, Ge 23%"}, {"frequency_cm-1": 157, "symmetry": "Ag", "area_percent_of_strongest": 23, "kinetic_energy_and_motion": "Se 85%"}, {"frequency_cm-1": 170, "symmetry": "Bg", "area_percent_of_strongest": 4, "kinetic_energy_and_motion": "Se 56%, Ge 44%"}, {"frequency_cm-1": 185, "symmetry": "Ag", "area_percent_of_strongest": 100, "kinetic_energy_and_motion": "Se 51%, Ge 48%"}, {"frequency_cm-1": 220, "symmetry": "Ag", "area_percent_of_strongest": 59, "kinetic_energy_and_motion": "Se 85%, Ge 15%"}, {"frequency_cm-1": 229, "symmetry": "Ag", "area_percent_of_strongest": 10, "kinetic_energy_and_motion": "Se 60%, Ge 39%"}, {"frequency_cm-1": 330, "symmetry": "Bg", "area_percent_of_strongest": 5, "kinetic_energy_and_motion": "Si 78%, Se 22%; stretches Si–Se"}, {"frequency_cm-1": 390, "symmetry": "Ag", "area_percent_of_strongest": 3, "kinetic_energy_and_motion": "Si 80%, Se 19%; stretches Si–Se"}, {"frequency_cm-1": 492, "symmetry": "Ag", "area_percent_of_strongest": 4, "kinetic_energy_and_motion": "Si 84%, Se 16%; stretches Si–Se"}], "optical_modes_by_where_symmetry_allows_them": {"Raman": "10Ag + 5Bg", "infrared": "4Au + 8Bu"}, "mean_electronic_permittivity": 7.35}, "structure": {"cell": {"a": 11.943, "b": 3.627, "c": 11.646, "beta": 91.08}, "sites": [["Ge", "4i", 0.101, 0, 0.1245], ["Si", "4i", 0.3911, 0, 0.296], ["Se", "4i", 0.1478, 0, 0.5868], ["Se", "4i", 0.312, 0, 0.1205], ["Se", "4i", 0.4155, 0, 0.7193]], "relaxed_in": "r²SCAN+rVV10", "starting_structure": "a calculated one from the Alexandria database"}, "ground_state": {"method": "r²SCAN+rVV10", "program": "dft", "energy_above_hull_meV_per_atom": 63, "magnetic_order": "none"}, "notes_on_the_results": {"notes": ["Its lines under 50 cm⁻¹ aren't counted among the strongest, in the shares or in the efficiencies. They lie close to the laser's own line, and their areas go nearly as the inverse square of an unsure frequency. As calculated, and in percent of the strongest line above 50 cm⁻¹, those areas are 1 at 34, 3 at 38 and 7 at 44 cm⁻¹.", "In the vibration at 185 cm⁻¹, with the largest move of an atom taken as 0.1 Å, the first-order changes of length include +0.02 to +0.03 Å for Si–Se (2.24 to 2.32 Å long, and changing most at 2.32) and 0.00 to +0.17 Å for Ge–Se (2.52 to 2.58 Å long, and changing most at 2.52).", "For the three strongest lines above 50 cm⁻¹, the sites with at least 15% of the kinetic energy are: Ge (48%) and Se2 (32%) in the Ag line at 185 cm⁻¹; Se2 (45%), Se1 (22%), Se3 (18%) and Ge (15%) in the Ag line at 220 cm⁻¹; Se1 (53%) and Se2 (19%) in the Bg line at 95 cm⁻¹. An element's sites are numbered in the structure's order.", "With a least direct gap of only 1.09 eV in r²SCAN+rVV10, the Raman strengths are rough, and in our test a gap of 1.2 eV gave ZnO the wrong strongest line. They grow fast as a gap narrows, so any error in the gap shows in them, and a laser of 2.33 eV that is near the real gap, or above it, gives other strengths, by resonance.", "A separate calculation of its harmonic spectrum, by frozen waves, found no imaginary mode at its own wavevectors.", "The remaining notes are on the crystal's structure and ground state.", "At its size, the gap in r²SCAN+rVV10 is typically 20 to 40% too narrow, by our tests, and can be under half the real one."]}, "run_times": {"this_property": ["r²SCAN+rVV10 finite-difference Γ-point phonons with their ground state (10 atoms, 96 k-points): 1.9 min on 16 vCPUs (AMD EPYC).", "r²SCAN DFPT permittivity and Born charges with their ground state (10 atoms, 96 k-points, 324-point k-mesh for the density and further k-points of its own for the field's response): 94 s on 16 vCPUs (AMD EPYC).", "r²SCAN DFPT Raman tensors and χ⁽²⁾ with their ground state (10 atoms, 98 k-points, 1,125-point k-mesh for the density and further k-points of its own for the field's response): 8.5 min on 16 vCPUs (AMD EPYC).", "Together these used 3.2 vCPU-hours."]}}